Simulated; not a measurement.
{"formula": "LaSbS2Br2", "space_group": "P2_1/c", "property": "relaxed structure and ground state", "method": {"name": "PBE0", "program": "dft", "in_general": "The crystal is relaxed with density functional theory in a plane-wave PAW code, using PBE0, a hybrid functional with a quarter of exact exchange, with spin. DFT starts from a learned potential's guess (PET-MAD or PET-OMat) where that lies near the starting structure, and from the starting structure too where the guess goes far. A few collinear magnetic orders are tried wherever a moment survives, and the relaxation keeps the starting symmetry unless such an order lowers it. All this is at 0 K, for perfectly ordered crystals, without zero-point energy, spin–orbit coupling, a Hubbard U or long-range dispersion forces. Here r²SCAN relaxes each crystal first and searches its magnetic orders. PBE0 then relaxes it again on a coarser k-mesh, and its energy is corrected to the usual mesh by the change that r²SCAN shows between the two. In HSE06, where we tested it, that leaves an error of about 2 meV per atom in an insulator, and up to 20 in a metal. Where both functionals give a crystal no moments and a gap of over 0.15 eV, and r²SCAN shows that the coarser mesh displaces its structure, that is corrected in the same way.", "caveats": ["Here k is in the reciprocal axes of the conventional cell. PBE0 is meant for wide gaps. In our tests, those that it put under 5 eV were 0.5 eV too wide on average, though ZnO's and AgCl's were a little too narrow."]}, "structure": {"cell": {"a": 8.745, "b": 9.295, "c": 18.552, "beta": 103.13}, "sites": [["La", "4e", 0.1159, 0.1415, 0.2386], ["La", "4e", 0.3776, 0.6394, 0.2533], ["Sb", "4e", 0.2202, 0.665, 0.9352], ["Sb", "4e", 0.2223, 0.0424, 0.9385], ["S", "4e", 0.0199, 0.6472, 0.4377], ["S", "4e", 0.1592, 0.6611, 0.8025], ["S", "4e", 0.16, 0.0557, 0.8054], ["S", "4e", 0.4217, 0.6473, 0.4401], ["Br", "4e", 0.0604, 0.6378, 0.1355], ["Br", "4e", 0.343, 0.5505, 0.6681], ["Br", "4e", 0.3453, 0.1681, 0.6713], ["Br", "4e", 0.4178, 0.1383, 0.3611]], "relaxed_in": "PBE0", "starting_structure": "a measured one from the Crystallography Open Database", "before_relaxation": {"space_group": "P2_1/c", "cell": {"a": 8.785, "b": 9.236, "c": 17.372, "beta": 104.09}, "sites": [["La", "4e", 0.1139, 0.1351, 0.2366], ["La", "4e", 0.3776, 0.6301, 0.2555], ["Sb", "4e", 0.2269, 0.6602, 0.946], ["Sb", "4e", 0.2304, 0.0446, 0.9536], ["S", "4e", 0.027, 0.6493, 0.4481], ["S", "4e", 0.1606, 0.666, 0.804], ["S", "4e", 0.1632, 0.0655, 0.8117], ["S", "4e", 0.4266, 0.6484, 0.448], ["Br", "4e", 0.0549, 0.6247, 0.1274], ["Br", "4e", 0.3385, 0.5607, 0.6593], ["Br", "4e", 0.3421, 0.1756, 0.6652], ["Br", "4e", 0.4224, 0.1276, 0.3679]]}}, "values": {"volume_Å3_per_atom": 30.59, "density_g_per_cm3": 4.38, "formation_energy_eV_per_atom": -1.495, "band_gap_eV": 3.88, "least_direct_gap_eV": 3.9, "magnetic_order": "none"}, "measured": ["Measured at an unlisted temperature: a = 8.785 Å, b = 9.236 Å, c = 17.372 Å and β = 104.09° (Gout et al., Journal of Solid State Chemistry 158, 218, 2001; COD 1526152). The relaxed volume is 7.4% larger. In the measured cell, the relaxed fractional coordinates put every atom within 0.26 Å of its measured place."], "notes_on_the_results": {"notes": ["Relaxed LaSbS₂Br₂: space group P2_1/c, 48 atoms in the primitive cell, 30.59 Å³ per atom, 4.38 g/cm³", "Neighbours: La1 has 5 S at 2.98 to 3.22 Å and 4 Br at 3.07 to 3.16 Å. La2 has 3 S (2 at 2.95 and 1 at 3.40 Å) and 6 Br at 3.07 to 3.27 Å [LaS₃Br₆ tricapped trigonal prism]. Sb1 and Sb2 have 3 S at 2.40 to 2.50 Å [SbS₃ trigonal pyramid]. S1 and S4 have 2 Sb at 2.47 to 2.50 Å (90° apart) and 1 La at 3.22 to 3.40 Å. S2 and S3 have 1 Sb at 2.40 to 2.41 Å and 3 La at 2.95 to 3.06 Å. Br1 and Br4 have 2 La at 3.07 to 3.12 Å (89 to 92° apart). Br2 has 3 La (1 at 3.10, 1 at 3.16 and 1 at 3.27 Å). Br3 has 3 La (1 at 3.08, 1 at 3.14 and 1 at 3.22 Å). The shortest Sb–Sb distance is 3.51 Å.", "The strongest bonds, judged by their lengths, form layers, and the shortest contact between those is Sb–S at 3.54 Å.", "Formation energy: −1.495 eV per atom, from double hcp La (space group P6_3/mmc), rhombohedral Sb (space group R-3m), orthorhombic S₈ (space group Fddd) and solid Br₂ (space group Cmce).", "Magnetism: no moments.", "r²SCAN had relaxed the crystal to 29.61 Å³ per atom.", "Band gap (PBE0): 3.88 eV, indirect, from Γ to a point near k = (0.22, 0, −0.54). At their nearest, the two edges' k-points lie 0.22 Å⁻¹ apart. The least direct gap is 3.90 eV, at a point near k = (0.22, 0, −0.54). On this structure r²SCAN's gap is 2.60 eV, and its least direct gap is 2.63 eV. Here k is in the reciprocal axes of the conventional cell. PBE0 is meant for wide gaps. In our tests, those that it put under 5 eV were 0.5 eV too wide on average, though ZnO's and AgCl's were a little too narrow."]}, "run_times": {"this_calculation": ["The learned potential PET-MAD, first guess at the structure, which DFT may not use (48 atoms): 16 s on 4 vCPUs (AMD EPYC).", "r²SCAN single point, 2 runs (48 atoms): 32 s (12 k-points, spin-polarised) and 35 s (36 k-points) on 16 vCPUs.", "r²SCAN single point (48 atoms, 4 k-points): 32 s on 4 vCPUs (Intel Xeon).", "r²SCAN relaxation, 2 runs (48 atoms): 28 s (36 k-points, 2 steps) and 1.8 min (12 k-points, 8 steps) on 16 vCPUs.", "PBE0 relaxation (48 atoms, 4 k-points, 9 steps): 4.0 min on 32 vCPUs (AMD EPYC).", "r²SCAN single point with band energies, 3 runs (48 atoms, 9 k-points): from 37 s (bands at 29 k-points) to 92 s (bands at 42 k-points) on 16 vCPUs, summing to 3.5 min.", "PBE0 single point with band energies (48 atoms, 4 k-points, bands at 3 k-points): 69 s on 32 vCPUs (AMD EPYC).", "Together these used 4.7 vCPU-hours."]}}